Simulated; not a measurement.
{"formula": "Sr7Br2Cl12", "space_group": "P-6", "property": "relaxed structure and formation energy", "method": {"name": "r²SCAN+rVV10", "program": "dft"}, "notes": ["A learned potential took the relaxation's first steps, and DFT finished it. No distortion of lower symmetry was looked for, except any that an order of spins or orbitals brings, so the crystal may be unstable against one.", "The hull is built from a list of measured and predicted phases of these elements, in the same method. Most of those were relaxed by a learned potential and then loosely by DFT, which in a few left the potential's cell as it was.", "A label such as Sr1 counts that element's sites, in the structure's order.", "The formation energy is relative to fcc Sr (ferromagnetic in r²SCAN+rVV10, unlike the real metal; the moments lower that metal by about 8 meV per Sr atom), solid Br₂ and Cl₂ molecules.", "Our list of phases has no other structure of this formula, so none was compared.", "The gap of a halide in r²SCAN+rVV10 is typically 25 to 35% too narrow, by our tests."], "structure": {"cell": {"a": 11.908, "c": 4.515}, "sites": [["Sr", "1a", 0, 0, 0], ["Sr", "3j", 0.4156, 0.1193, 0], ["Sr", "3k", 0.1228, 0.712, 0.5], ["Br", "1c", "1/3", "2/3", 0], ["Br", "1f", "2/3", "1/3", 0.5], ["Cl", "3j", 0.118, 0.2782, 0], ["Cl", "3j", 0.4341, 0.3698, 0], ["Cl", "3k", 0.0519, 0.4409, 0.5], ["Cl", "3k", 0.2204, 0.1249, 0.5]], "relaxed_in": "r²SCAN+rVV10", "before_relaxation": {"source": "a calculated one from the Alexandria database", "space_group": "P-6", "cell": {"a": 12.051, "c": 4.637}, "sites": [["Sr", "1a", 0, 0, 0], ["Sr", "3j", 0.4198, 0.1175, 0], ["Sr", "3k", 0.1188, 0.7148, 0.5], ["Br", "1c", "1/3", "2/3", 0], ["Br", "1f", "2/3", "1/3", 0.5], ["Cl", "3j", 0.1158, 0.279, 0], ["Cl", "3j", 0.4314, 0.3654, 0], ["Cl", "3k", 0.0514, 0.4435, 0.5], ["Cl", "3k", 0.2174, 0.1242, 0.5]]}}, "values": {"formation_energy_eV_per_atom": -2.839, "energy_above_hull_meV_per_atom": 30, "cohesive_energy_eV_per_atom": 4.38, "band_gap_eV": 5.43, "gap_is_direct": true, "least_direct_gap_eV": 5.43, "density_g_per_cm3": 3.59, "volume_Å3_per_atom": 26.41, "magnetic_order": "none", "dimensions_of_bonding": 3, "is_polar": false, "nearest_neighbours_Å": {"Sr–Cl": 2.88, "Sr–Br": 3.59}, "neighbours": {"Sr1": "9 Cl (3 at 2.88 and 6 at 3.21 Å) [SrCl₉ tricapped trigonal prism]", "Sr2": "7 Cl at 2.88 to 3.26 Å and 2 Br at 3.59 Å", "Sr3": "7 Cl at 2.90 to 3.08 Å and 2 Br at 3.61 Å", "Br1 and Br2": "6 Sr at 3.59 to 3.61 Å", "Cl1": "4 Sr (1 at 2.88, 2 at 2.91 and 1 at 2.94 Å)", "Cl2 and Cl3": "4 Sr at 2.88 to 3.03 Å", "Cl4": "5 Sr (1 at 3.08, 2 at 3.21 and 2 at 3.26 Å)"}, "lowest_mixture_of_other_formulas": [{"formula": "SrCl2", "space_group": "Pnma", "share_of_atoms": 0.714, "formation_energy_eV_per_atom": -2.932, "structure_is_by_analogy": true}, {"formula": "SrBrCl", "space_group": "Pnma", "share_of_atoms": 0.286, "formation_energy_eV_per_atom": -2.713, "structure_is_from": "our own calculations"}], "energy_above_that_mixture_meV_per_atom": 30}, "notes_on_the_results": {"notes": ["Through its 9 Cl, Sr1 shares faces with 5 Sr, edges with 6 Sr, and corners with 6 Sr. Through its 2 Br and 7 Cl, Sr2 shares faces with 5 Sr, edges with 6 Sr, and corners with 6 Sr. Through its 2 Br and 7 Cl, Sr3 shares faces with 4 Sr, edges with 8 Sr, and corners with 4 Sr.", "The SrCl₂ in the mixture lies 9 meV per atom below a measured form, which is in space group Fm-3m (COD 1541509).", "No moments survive from a start with parallel spins.", "The band gap is direct, at Γ."], "on_the_method": {"known_error": "On compounds with a large volume per atom in our tests, it missed measured formation enthalpies by 0.06 eV per atom and volumes by 1.7% on average. Its competing phases and elements may have used any of our builds. Put on one zero, their energies agreed within 0.13 meV per atom in nine of ten, but about one magnetic run in fifty ended in another state."}}, "run_times": {"relaxation_and_ground_state": ["The learned potential PET-MAD, first guess at the structure, which DFT may not use (21 atoms): 10 s on 4 vCPUs (Intel Xeon).", "r²SCAN+rVV10 single point (21 atoms, 20 k-points, spin-polarised): 33 s on 4 vCPUs (Intel Xeon).", "r²SCAN+rVV10 relaxation, 2 runs (21 atoms): 14 s (20 k-points, 5 steps) and 18 s (128 k-points, 2 steps) on 16 vCPUs (Intel Xeon).", "r²SCAN+rVV10 single point with band energies (21 atoms, 20 k-points, bands at 40 k-points): 11 s on 16 vCPUs (AMD EPYC).", "r²SCAN+rVV10 single point with band energies (21 atoms, 20 k-points, bands at 3 k-points): 36 s on 4 vCPUs (Intel Xeon).", "Together these used 17 vCPU-minutes."]}}